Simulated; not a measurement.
{"formula": "La2Sc2Si2O", "space_group": "I4/mmm", "property": "Bader charges", "method": {"name": "r²SCAN, with Bader's analysis of the density", "program": "our DFT code", "known_error": "In our tests on over 100 crystals, our DFT code's and VASP's mean charges of an element differed by 0.01 e in the median, and by about 0.3 e at most, in perchlorates, where our DFT code's match a calculation with all the electrons."}, "notes": ["A Bader charge is not an oxidation state: in a salt it's usually smaller, and in an alloy it also counts how the atoms share the space.", "Our own script averages the atoms' charges, and gives any maximum of the density on a bond between two like atoms of a non-metal or metalloid to those atoms.", "Electrons between the atoms, as in an electride, count as an atom's unless the density has a maximum there.", "The remaining notes are on the crystal's structure and ground state.", "r²SCAN can give a metal moments that are too large, or that the real one lacks, and can choose the wrong order."], "values": {"mean_charges_e": {"La": 1.28, "Sc": 1.58, "Si": -2.12, "O": -1.48}, "mean_basin_volumes_Å3": {"La": 25.6, "Sc": 11.0, "Si": 32.9, "O": 12.4}}, "structure": {"cell": {"a": 4.316, "c": 16.251}, "sites": [["La", "4e", 0, 0, 0.1736], ["Sc", "4c", 0, 0.5, 0], ["Si", "4e", 0, 0, 0.3803], ["O", "2a", 0, 0, 0]], "relaxed_in": "r²SCAN", "starting_structure": "a calculated one from the Alexandria database"}, "ground_state": {"method": "r²SCAN", "program": "our DFT code", "energy_above_hull_meV_per_atom": 0, "magnetic_order": "ferromagnetic"}, "run_times": {"this_property": ["Our DFT code, r²SCAN single point with Bader charges (7 atoms, 576 k-points, spin-polarised): 55 s on 4 vCPUs (AMD EPYC)."]}}